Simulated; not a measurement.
{"step": "SiHOC(CH3)(CHC(CH3)(O))* → SiOC(CH3)(CHC(CH3)(O))* + H*", "face": "Ru(0001)", "about": "Part of a network of reactions for the thermal atomic layer deposition of Ru on itself. The slab was cut from the crystal at rev-vdW-DF2's lattice (a = 2.711, c = 4.276 Å), and is 6.4 Å thick, with its lowest 50% of atoms held. In rev-vdW-DF2's tests of this slab with Cl, CO and an adatom, a finer k-mesh than the energies' moved an energy of adsorption by up to 0.01 eV (0.5%), a wider cell (where the site was the same) by 0.01 eV (0.6%), and more held layers by 0.07 eV (3.3%), where the percentages are of those energies' mean size.", "method": "Plane-wave PAW DFT in our DFT code. rev-vdW-DF2 made the structures and vibrations, from starts that learned potentials proposed, and r²SCAN+rVV10, optB88-vdW and RPBE are single points on those structures. optB88-vdW is close kin to rev-vdW-DF2, so their agreement shows little, and RPBE has no dispersion, so it binds large fragments too weakly. A star marks what is adsorbed. Each fragment is alone in its cell on a clean face, where a film that grows is crowded and rough. Energies are electronic, with no zero-point energy unless they say so. The slab is Ru64, with its lowest 32 atoms held, in a cell of 1.02 nm² by 25 Å, with a dipole correction. Its k-mesh is 2×2 shifted for structures and 3×3 shifted for energies, which are extrapolated from a Gaussian smearing of 0.2 eV. Each energy had a search for lower electronic states. rev-vdW-DF2's also tested for a magnet, and the other methods have spin only where it found one. Wavenumbers are with the slab held still, so by the reduced mass the stretch of a bond to one of its atoms is too low, by up to about half where that atom is much the lighter. Reactants and products are each at their lowest found, and apart, from runs that aren't among those timed here. Atoms count as bonded within 1.22 times the sum of their covalent radii plus 0.1 Å, and hollows of different stacking aren't told apart.", "search": "The learned potential PET-MAD began 18 scans and 40 guesses with the bonds half made, and refined the lowest, which it also tried at 24 other places. Another learned potential climbed from 32 copies of the lowest tops. DFT tried 3 of the lowest paths, and a lower one may exist. Moves between sites and conformers are taken to be faster than the step. One calculator jumped between all these structures, which is the likely cause of any warning on its trajectory's energy.", "known_errors": ["Against 15 barriers of small molecules on Ru, Rh, Ir and NiAl, derived from measurements (three are those of functionals that match molecular beams, one of them RPBE), the mean absolute error was 0.41 eV (46% of the mean size) in rev-vdW-DF2, 0.50 (55%) in r²SCAN+rVV10, 0.35 (39%) in optB88-vdW and 0.16 (18%) in RPBE. On average rev-vdW-DF2 put the 7 from the gas 0.56 eV (77%) too low, the 5 splittings on the surface 0.29 eV (31%) too low and the 3 recombinations 0.28 eV (22%) too high. In rev-vdW-DF2, 29 differences between them of over 0.2 eV (0.87 on average) were 58% off, and 86% had the right sign. So rev-vdW-DF2 missed our pass mark (0.2 eV and 25%, with differences under 50% off and 85% right in sign). RPBE met it. Trends between faces are barely tested. No measured case had a halogen, a precursor or a large ligand, or was on Mo or a silicide.", "A random 162 steps were searched again on PET-MAD alone, about three times as hard and from another seed. In rev-vdW-DF2 its top was over 0.1 eV lower (about 14% of a typical barrier) in 24, and that much higher in 11. Only 10 of the lower ones were converged saddles that lead to the products, and those were at most 0.5 eV lower.", "As a test of the program alone, VASP made r²SCAN+rVV10 single points on the same structures for 1099 steps of smaller fragments without spin. Its barriers differed from our DFT code's by a mean 0.004 eV (0.6% of their mean size), and by at most 0.03."], "outcome": "The top is a saddle that was converged on DFT's forces, with a negative curvature along its mode. DFT relaxations from its two sides gave the structures before and after it. Those could stop at 0.05 eV/Å, so either may be a shelf and no true minimum.", "top_above_the_reactants_eV": {"rev-vdW-DF2": 0.19, "r²SCAN+rVV10": 0.16, "optB88-vdW": 0.25, "RPBE": 0.28, "range": "0.12 eV, 55% of their mean size (0.09 eV without RPBE)"}, "reaction_energy_eV": {"rev-vdW-DF2": -0.18, "r²SCAN+rVV10": -0.18, "optB88-vdW": -0.09, "RPBE": -0.16, "range": "0.09 eV, 59% of their mean size (0.09 eV without RPBE)", "signs": "agree"}, "rates": {"about": "By transition-state theory, at kT/h over the highest in free energy of the top and the two sides, with no tunnelling, diffusion or count of equivalent paths. Where two fragments meet, a constant is per site, and is to be multiplied by both coverages. The adsorbate's atoms vibrate harmonically on a rigid slab, with imaginary modes and those under 50 cm⁻¹ raised to that, which understates the entropy of what is loosely bound.", "°C": [200, 300, 400], "forward": {"rev-vdW-DF2_zero_point_change_to_the_top_eV": -0.07, "rev-vdW-DF2_prefactor_over_the_top_at_300_°C_per_s": "1.3e+13", "log10_rate_constant_per_s": {"rev-vdW-DF2": [11.8, 12.1, 12.3], "r²SCAN+rVV10": [12.1, 12.3, 12.5], "optB88-vdW": [11.1, 11.5, 11.8], "RPBE": [10.8, 11.3, 11.6], "range": [1.3, 1.0, 0.9], "range_without_RPBE": [1.0, 0.8, 0.7]}}, "backward": {"rev-vdW-DF2_zero_point_change_to_the_top_eV": -0.04, "rev-vdW-DF2_prefactor_over_the_top_at_300_°C_per_s": "1.2e+13", "log10_rate_constant_per_s": {"rev-vdW-DF2": [9.5, 10.2, 10.7], "r²SCAN+rVV10": [9.8, 10.4, 10.9], "optB88-vdW": [9.7, 10.4, 10.8], "RPBE": [8.8, 9.6, 10.1], "range": [1.0, 0.8, 0.8], "range_without_RPBE": [0.3, 0.2, 0.2]}}}, "in_rev-vdW-DF2": {"apart": {"SiHOC(CH3)(CHC(CH3)(O))*": "O to 1 Ru (×2); C to 1 Ru (×2); Si to 3 Ru", "SiOC(CH3)(CHC(CH3)(O))*": "C to 1 Ru (×2); O to 2 Ru; C to 2 Ru; Si to 3 Ru", "H*": "H to 3 Ru"}, "along_the_path": {"before": {"eV_against_the_top_on_the_structures_mesh": -0.01, "parting_Si15–H16_Å": 1.81, "bonded": "O to 1 Ru (×2); C to 1 Ru (×2); Si to 3 Ru; H to 1 Ru"}, "top": {"eV_against_the_top_on_the_structures_mesh": 0.0, "parting_Si15–H16_Å": 2.08, "bonded": "O to 1 Ru (×2); C to 1 Ru (×2); Si to 3 Ru; H to 1 Ru"}, "after": {"eV_against_the_top_on_the_structures_mesh": -0.22, "parting_Si15–H16_Å": 3.09, "bonded": "O to 1 Ru (×2); C to 1 Ru (×2); Si to 3 Ru; H to 3 Ru"}}, "at_the_top": {"bonds_to_the_slab_Å": {"O6–Ru(s)": [2.06], "C7–Ru(s)": [2.21], "C9–Ru(s)": [2.21], "O14–Ru(s)": [2.27], "Si15–Ru(s)": [2.33, 2.34, 2.54], "H16–Ru(s)": [1.67]}, "own_bonds_Å": {"C1–C5": 1.5, "C5–O6": 1.32, "C5–C7": 1.42, "C7–C9": 1.5, "C9–C10": 1.52, "C9–O14": 1.49, "O14–Si15": 1.73}, "bader_charge_e": -0.42, "bader_charges_e": {"C1": -0.01, "C5": 0.63, "O6": -1.07, "C7": -0.12, "C9": 0.24, "C10": 0.02, "O14": -1.24, "Si15": 1.15}, "work_function_eV": {"clean": 5.3, "with_it": 4.45}, "d_band_centre_of_the_bonded_atoms_when_clean_eV": -1.46, "largest_move_of_a_slab_atom_Å": 0.14, "wavenumbers_cm-1": "340i 92 102 120 131 196 204 215 250 255 280 293 306 324 333 385 415 458 485 555 586 661 730 797 875 914 966 976 1003 1036 1145 1149 1302 1336 1346 1355 1386 1420 1422 1433 1769 2686 2897 2934 2993 3014 3031 3041", "structure_Å": "C1 0.00 0.00 2.82; H2 -0.72 0.81 2.99; H3 0.22 -0.51 3.78; H4 -0.48 -0.80 2.20; C5 1.30 0.48 2.25; O6 2.22 -0.45 2.06; C7 1.60 1.87 2.18; H8 0.89 2.53 2.69; C9 3.01 2.38 2.10; C10 3.93 1.91 3.22; H11 3.49 2.19 4.20; H12 4.93 2.35 3.13; H13 4.02 0.82 3.18; O14 2.80 3.85 2.22; Si15 3.95 5.06 1.77; H16 5.59 3.80 1.62; Ru(s) 2.40 -0.50 0.01; Ru(s) 1.01 1.84 0.05; Ru(s) 3.72 1.90 0.07; Ru(s) 2.33 4.19 0.01; Ru(s) 5.21 4.14 0.04; Ru(s) 3.72 6.62 0.06"}}, "run_times": ["a search for a fragment's poses with the learned potential PET-MAD (80 atoms): 596 s on 16 vCPUs (AMD EPYC).", "a search for a step's saddles with the learned potential PET-MAD (80 atoms): 1,037 s on 16 vCPUs (AMD EPYC).", "rev-vdW-DF2 search for a saddle and its ends in our DFT code, with the learned potential PET-MAD choosing the steps (80 atoms): 870 s on 16 vCPUs (AMD EPYC).", "rev-vdW-DF2 relaxation of a slab in our DFT code (64 atoms): 29 s on 16 vCPUs (AMD EPYC).", "rev-vdW-DF2 single point on a slab in our DFT code, with a search for lower electronic states, 3 runs (64 to 80 atoms): 18 to 385 s each on 16 vCPUs (AMD EPYC).", "r²SCAN+rVV10 single point on a slab in our DFT code, with a search for lower electronic states, 2 runs (64 to 80 atoms): 115 to 229 s each on 16 vCPUs (AMD EPYC).", "optB88-vdW single point on a slab in our DFT code, with a search for lower electronic states, 2 runs (64 to 80 atoms): 35 to 79 s each on 16 vCPUs (AMD EPYC).", "RPBE single point on a slab in our DFT code, with a search for lower electronic states, 2 runs (64 to 80 atoms): 31 to 71 s each on 16 vCPUs (AMD EPYC).", "searches for saddles and their ends with a learned potential, and not DFT (80 atoms): 8 s on one shared H100.", "rev-vdW-DF2 force constants of an adsorbate by finite differences in our DFT code, 3 runs (80 atoms): 549 to 645 s each on 16 vCPUs (AMD EPYC)."]}